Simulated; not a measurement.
{"formula": "Ca3Al2P4", "space_group": "C2/c", "property": "self-trapping of a carrier as a small polaron", "of": {"carrier": "hole"}, "method": {"name": "r²SCAN supercell at one k-point, searched from several distortions in PBEsol, with the carrier's self-interaction avoided by taking its energy from an orbital of the distorted, neutral cell and its forces from a run with a twentieth of it", "program": "VASP 6.6.1, with our DFT code for the permittivities", "known_error": "In 34 cases in oxides and halides, of which only three were free holes, it agreed with measurement on whether a carrier traps itself."}, "notes": ["A starting distortion around a single atom was calculated for P, and for no other element.", "Only a few of the crystal's bonds and sites were distorted, so a trap elsewhere isn't ruled out.", "The remaining notes are on the crystal's structure and ground state.", "The gap in r²SCAN is typically 20 to 30% too narrow, by our tests."], "structure": {"cell": {"a": 12.631, "b": 9.821, "c": 6.46, "beta": 90.39}, "sites": [["Ca", "4e", 0, 0.0986, 0.25], ["Ca", "8f", 0.1206, 0.3708, 0.972], ["Al", "8f", 0.2037, 0.124, 0.5892], ["P", "8f", 0.1136, 0.3281, 0.4765], ["P", "8f", 0.1558, 0.0859, 0.9359]], "relaxed_in": "r²SCAN", "starting_structure": "a calculated one from the Materials Project"}, "values": {"trapping_energy_eV": 0.0}, "ground_state": {"method": "r²SCAN", "program": "our DFT code", "energy_above_hull_meV_per_atom": 0, "magnetic_order": "none"}, "notes_on_the_results": {"notes": ["The supercell has 54 atoms, and its images lie 9.8 Å apart. In that cell, at one mean-value k-point, away from Γ, VASP relaxed two starting distortions with PBEsol, in which none bound the hole, and then the likeliest of them with r²SCAN. In r²SCAN, at that k-point, the undistorted cell's highest filled orbital is 87% on P, 7% on Ca and 6% on Al, counting only what lies within spheres about the atoms.", "No self-trapped hole was found. From the likeliest starting structure it spread too far to count as localised in both functionals, even when the forces that it exerts on the atoms were artificially increased. So the trapping energy is given as 0. A large polaron, wider than the cell, isn't ruled out."]}, "run_times": {"this_property": ["Our DFT code, r²SCAN single point (18 atoms, 24 k-points): 9 s on 4 vCPUs (Intel Xeon Platinum 8375C).", "Our DFT code, r²SCAN DFPT Γ-point phonons, permittivity and Born charges with their ground state (18 atoms, 48 k-points, further k-points of its own for the field's response): 5.5 min on 4 vCPUs (Intel Xeon 6975P-C).", "pydefect, finite-size charge corrections: 2 s on 4 vCPUs (AMD EPYC)."]}}